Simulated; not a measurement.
{"material": "amorphous Sr₀.₇Ga₀.₃O₁.₁₅ on GaN", "family": "amorphous insulators on GaN and silicon carbide", "design": {"channel": "GaN", "host": "Sr", "guest": "Ga", "share": 0.3, "nitrogen": 0}, "what": "band alignment of amorphous Sr₀.₇Ga₀.₃O₁.₁₅ on GaN(0001)", "method": "The line-up is the mean of 10 stacks in r²SCAN, and the insulator's edges are the median of 6 vibrating cells in dielectric-dependent PBE0. All were quenched with the learned potential PET-MAD. The channel's edges are HSE06's, with spin–orbit coupling. The code is our DFT code, but for the channel's lattice and spin–orbit shift and the permittivity, which are VASP's. The interfaces are abrupt, with no interlayer. A stack has a gap if r²SCAN gives it over 0.3 eV at its one k-point. The others are averaged in, and the barriers are unsound if they are the majority. VASP is version 6.6.1, in our patched build r9 for the channel, and our patched build r10 for the permittivity. Stacks and cells of the glass are tested by their structures, with limits of our own, and those that fail are left out of the means. A stack fails if no chain of bonds leads through its insulator, if it holds a molecule of N₂, or if it partly crystallised. A cell of the glass fails for either of the last two reasons, and also counts as partly crystallised if neighbouring cations' bond-order vectors q₆ overlap by over 0.5 on average. One with a bond between two anions is also run in r²SCAN on 2×2×2 k-points, and fails unless it has a gap of at least 0.5 eV there. Any that fail several tests are counted under only one. The method's own check against measurements was made without these tests. PET-MAD gives forces in two ways, as the gradient of its energy and by a quicker direct prediction, which needn't agree with it. The glass alone was quenched with the gradient. The stacks, and the glasses in the method's own check against measurements, were quenched with the direct forces. On average, the middles of the stacks' films are 89% as dense as the glass. The optical permittivity is from r²SCAN in VASP.", "check_against_measurements": {"summary": "Barriers for holes were compared with 18 photoemission values from three groups, mostly of simple oxides on GaN. A change of insulator within one group's values was 0.63 eV off, against 1.03 eV for predicting no change, but among the metal oxides alone it was hardly better than predicting no change. Barriers for electrons failed the same check (1.6 eV off, no better than no change), and oxynitrides, the interface's own dipole and the other properties are unchecked.", "properties": {"barrier for holes": {"bar": "missed, with an error in a change of 0.63 eV, where 0.5 was allowed and predicting no change gives 1.03", "least_change_taken_as_resolved": "0.65 eV"}}, "failed": {"barrier for electrons": "an error in a change of 1.63 eV, against a bar of 0.50 and 1.60 for predicting no change"}}, "known_limit": "Against 12 measured cases on GaN and SiC, ten of this method's conduction edges were within about 0.8 eV, as often high as low. MgO's was about 3 eV too low, and that of an oxide of Al and Ti 1.5 eV too high. So a change in the barrier for electrons between insulators was no better than predicting none.", "caveats": ["By our own rule, a cell is partly crystallised if its cations' strongest Bragg peak is over half a perfect crystal's. Glassy ones have 0.15 to 0.4 of it, and some lie between.", "The hybrid's gaps of these glasses can miss those of real films by about 2 eV either way. Silica's is 9.9 eV against a measured 8.9 (Afanas'ev and Stesmans, 2000), and MgO's barriers on GaN are 2.3 eV for holes and 0.1 for electrons, against a measured 1.2 and 2.8 (Supardan and colleagues, 2019)."], "percent_of_stacks_with_a_gap": 100.0, "channel_gap_ev": 3.154, "values": {"electron_barrier_ev": 1.523, "hole_barrier_ev": 0.317, "insulator_gap_ev": 4.994, "density_g_cm3": 4.501, "optical_permittivity": 3.197}, "standard_errors_of_sampling": {"electron_barrier_ev": 0.129, "hole_barrier_ev": 0.123, "insulator_gap_ev": 0.177, "density_g_cm3": 0.046, "optical_permittivity": 0.025}, "tests_of_the_structures": {"stacks": {"calculated": 10, "passed": 10}, "cells_of_the_glass": {"calculated": 6, "passed": 6}}, "definitions": "The barrier for holes is the channel's valence edge less the insulator's, and that for electrons is the insulator's conduction edge less the channel's. By our own rule, the glass's valence edge passes over one filled level for every 20 anions, which in oxides usually puts it 0.2 to 0.7 eV under the highest, and with nitrogen can put it further. Its conduction edge passes over up to as many empty levels that are spread over fewer than ten atoms.", "run_times": ["r²SCAN and HSE06 on the channel's crystal in our DFT code (4 atoms): 11 s on 16 vCPUs (Intel Xeon).", "melt and quench of the insulator on the channel with PET-MAD, 10 runs (291 atoms): 673 to 2,054 s each on 16 vCPUs (AMD EPYC, Intel Xeon).", "r²SCAN relaxation of the stack in our DFT code, 10 runs (381 atoms): 412 to 1,429 s each on 16 vCPUs (AMD EPYC, Intel Xeon).", "melt, quench and vibrations of the glass with PET-MAD, on its energy's gradient, 6 runs (101 atoms): 3,035 to 3,146 s each on 4 vCPUs (AMD EPYC).", "r²SCAN relaxation of the glass in our DFT code, 6 runs (101 atoms): 178 to 667 s each on 16 vCPUs (AMD EPYC, Intel Xeon).", "levels of the glass in our DFT code, once with HSE06 and twice with dielectric-dependent PBE0, 6 runs (101 atoms): 271 to 488 s each on 16 vCPUs (AMD EPYC)."]}